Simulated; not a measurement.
{"material": "amorphous SiO₂/largely crystalline HfO₂ with an oxide layer of 75% Po and 25% La", "family": "dipole layers between amorphous silica and largely crystalline hafnia", "design": {"dopant": "La", "codopant": "Po", "share": 75}, "added_cations_1e14_per_cm2": {"La": 1.81, "Po": 5.44}, "method": "Learned potentials made this structure. NEP89 quenched the two films, and PET-MAD relaxed them, and then, with every mass set to 25 u, melted the middle of the stack at 5000 K, held it at 3200 K for 4.5 ps, cooled it to 1400 K in 9 ps and then to 100 K, and relaxed it. r²SCAN at 500 eV (PAW, Γ point, dipole correction) then relaxed it for up to 12 steps, towards 0.12 eV/Å. Atoms tagged 0 stayed where the potentials put them, and those tagged 2 moved as one body. The undoped stacks' and crystalline oxides' values were calculated beforehand in the DFT code, with the same PAW files. A threshold shift is the vacuum step of a blank, which is the same stack with a layer of HfO₂, less this stack's.", "check_against_measurements": "This method missed its check: for six elements, differences between mean shifts were 0.32 V off, where 0.25 was allowed and predicting no change gives 0.44. That supports a large change's direction, and not its size. The other quantities are unchecked. No measured shift was compared for Po.", "limits": "There is no silicon channel, gate metal or fixed charge, and the layer was put at the interface by hand. The potentials have no explicit long-range electrostatics. PET-MAD's energies favour large dipoles more than r²SCAN's do, so it probably exaggerates differences between layers. The slab's free faces can set its gap. The melt's height is fixed by an assumed volume for each oxide, which the added thickness mostly repeats.", "note": "This is one small glass. Its step scatters from glass to glass by 0.6 to 1.2 V, depending on the layer, so only the mean of many is a prediction. A state's shares are as the DFT code divides it among the atoms, and another division would give other shares.", "zero_of_the_shifts": "The blank only adds HfO₂ to HfO₂, which should shift nothing, yet its vacuum step lies 0.26 ± 0.05 V from that of the stack with no layer, for an unknown cause. So the zero of these shifts is unsure by about that much, and those from the blank were mostly more negative than the measured ones.", "threshold_shift_of_all_cells_V": {"mean": -0.697, "standard_error": 0.066, "cells": 127, "mean_from_the_stack_with_no_layer": -0.438}, "r2SCAN": {"vacuum_step_hafnia_less_silica_eV": -0.128, "slab_gap_eV": 1.637, "highest_filled_state_shares": {"O": 0.95, "Si": 0.0, "Hf": 0.04, "La": 0.0, "Po": 0.01}, "lowest_empty_state_shares": {"O": 0.46, "Si": 0.02, "Hf": 0.01, "La": 0.0, "Po": 0.5}, "threshold_shift_V": -1.397, "largest_force_left_eV_per_angstrom": 0.733, "dopants": {"La": {"effective_coordination_number": 4.94, "oxygen_bond_angstrom": 2.396, "share_of_its_oxygens_on_Si": 0.36, "share_of_its_oxygens_on_Hf": 0.73}, "Po": {"effective_coordination_number": 4.01, "oxygen_bond_angstrom": 2.096, "share_of_its_oxygens_on_Si": 0.35, "share_of_its_oxygens_on_Hf": 0.61}}, "Si_O_Si_bridges": 42, "oxygens_on_one_Si": 12, "O_O_bonds": 0}, "structure_from_the_learned_potentials": {"cell_angstrom": [10.5, 10.5, 30.0], "elements": "O Si Si O O O Si O O O O Si O Si Si O Si Si O O O Si Si O O O O O O O O O Si O O O Si Si O O O Si O O O O Si O Si O Si O O O O Si O O Si Si O O Si Si O O Si O Si O O O Hf O O Hf O O Hf O O O Hf Hf Hf O O Hf O O Hf O O Hf O O O Hf O O O O O O Hf Hf O O O O O O O O O O O Hf Hf O O O O O O Hf Hf O O Hf O O Hf Hf Hf O O O O Hf O Hf Hf Hf O O O O La O O O Po O O O O Po O O Po O Po Po La Po O", "tags": "11011110011110101111101110110111100101000000001100000110011111001001000012212211222112212211122211111112211121121222122111212212221122222111122111111111111111111111111", "positions_angstrom": [[1.506, 2.586, 9.877], [1.555, 8.068, 9.647], [0.545, 3.571, 9.066], [0.132, 2.88, 12.131], [10.458, 4.613, 10.147], [8.062, 4.501, 13.537], [5.906, 9.372, 14.438], [4.433, 6.752, 5.479], [5.133, 9.379, 5.975], [8.235, 9.469, 10.732], [4.838, 5.466, 9.721], [9.942, 6.02, 10.734], [9.925, 0.957, 13.614], [8.955, 9.348, 7.116], [6.902, 8.973, 11.591], [5.259, 4.156, 5.535], [9.276, 5.587, 13.775], [0.658, 1.022, 14.782], [10.229, 1.207, 16.143], [5.678, 1.602, 10.594], [8.037, 2.137, 11.948], [8.358, 6.497, 8.369], [2.746, 10.276, 11.316], [6.698, 9.765, 13.04], [3.716, 5.602, 17.077], [4.256, 7.725, 7.916], [8.588, 6.388, 9.954], [9.939, 5.967, 12.337], [6.817, 6.023, 8.293], [3.375, 9.437, 12.51], [5.105, 7.931, 14.174], [6.877, 7.408, 11.916], [5.196, 0.248, 9.759], [9.848, 2.943, 8.092], [9.446, 10.3, 8.33], [1.712, 2.225, 14.703], [4.066, 5.213, 5.913], [1.608, 2.63, 11.515], [5.896, 3.523, 7.945], [5.955, 1.586, 6.02], [10.474, 4.151, 5.802], [6.244, 3.152, 6.399], [1.408, 8.662, 8.152], [2.59, 8.597, 5.912], [10.284, 9.016, 6.19], [8.441, 7.936, 7.689], [7.136, 2.326, 10.576], [9.997, 0.751, 10.87], [6.064, 0.06, 6.633], [7.864, 3.404, 6.213], [1.165, 8.214, 6.619], [2.559, 4.74, 5.465], [1.379, 4.453, 7.968], [5.766, 9.431, 10.502], [2.218, 1.193, 11.966], [1.242, 4.994, 6.417], [0.971, 6.608, 6.448], [2.694, 6.862, 9.678], [9.592, 1.642, 12.183], [8.901, 0.155, 9.829], [3.615, 0.211, 10.017], [6.956, 3.908, 10.185], [9.262, 3.897, 6.877], [3.867, 6.323, 8.706], [1.639, 9.31, 10.641], [5.434, 0.229, 8.133], [4.122, 8.143, 6.318], [0.34, 7.244, 10.246], [6.134, 4.733, 9.006], [9.126, 5.378, 7.519], [7.634, 10.082, 6.476], [3.843, 5.244, 7.512], [5.52, 10.163, 20.475], [5.601, 7.715, 22.718], [5.6, 10.438, 22.524], [2.046, 10.172, 20.338], [9.101, 7.714, 22.716], [7.353, 5.229, 24.479], [0.577, 2.418, 19.216], [9.223, 8.886, 18.315], [9.103, 10.438, 22.525], [0.35, 2.788, 24.529], [9.101, 3.936, 24.106], [7.162, 2.182, 19.049], [8.808, 10.182, 20.001], [3.85, 5.229, 24.48], [9.099, 2.464, 22.716], [1.994, 5.131, 20.436], [3.85, 8.037, 24.531], [7.35, 2.787, 24.535], [0.181, 7.64, 19.045], [0.668, 1.218, 20.887], [2.218, 6.99, 13.837], [9.102, 9.185, 24.108], [0.352, 8.037, 24.531], [0.352, 10.48, 24.482], [4.022, 2.769, 16.898], [9.027, 5.088, 20.482], [3.889, 5.936, 20.73], [9.151, 6.188, 18.894], [9.207, 1.747, 19.261], [7.246, 1.088, 20.838], [7.358, 6.314, 20.961], [0.35, 5.23, 24.48], [2.102, 3.935, 24.106], [5.332, 4.461, 17.063], [0.105, 9.219, 20.414], [2.054, 0.987, 18.704], [7.351, 10.478, 24.482], [1.821, 6.208, 18.68], [4.25, 4.871, 13.825], [9.103, 5.189, 22.522], [7.494, 3.834, 20.26], [2.102, 10.438, 22.525], [5.602, 5.189, 22.523], [5.602, 2.464, 22.719], [0.217, 3.952, 20.49], [5.602, 3.936, 24.106], [7.35, 6.6, 23.006], [4.611, 10.331, 14.756], [0.306, 3.81, 17.62], [10.488, 6.907, 16.898], [2.102, 2.463, 22.717], [10.283, 4.923, 14.831], [3.851, 2.788, 24.532], [3.851, 1.349, 23.008], [3.799, 2.071, 18.826], [7.352, 8.037, 24.533], [2.1, 5.189, 22.523], [2.101, 9.185, 24.107], [6.078, 5.948, 18.459], [2.511, 3.457, 19.543], [0.35, 6.599, 23.005], [5.602, 9.185, 24.108], [0.35, 1.349, 23.006], [2.101, 7.715, 22.715], [3.851, 10.479, 24.483], [7.335, 3.42, 17.393], [5.277, 3.547, 19.105], [2.994, 8.846, 14.438], [3.122, 8.243, 16.345], [7.35, 1.349, 23.008], [3.85, 6.6, 23.005], [5.813, 5.2, 20.3], [3.79, 1.148, 20.841], [5.982, 3.356, 15.171], [7.428, 1.071, 15.32], [6.848, 9.016, 15.725], [3.958, 2.209, 14.586], [6.382, 5.83, 15.852], [8.398, 6.839, 14.402], [7.164, 9.09, 20.162], [7.961, 3.038, 15.428], [0.377, 6.482, 20.863], [1.472, 10.104, 14.71], [5.472, 0.906, 18.846], [7.896, 1.398, 9.478], [1.1, 5.267, 16.484], [2.567, 3.788, 12.09], [3.876, 9.094, 20.317], [8.654, 10.227, 16.336], [7.759, 0.394, 17.981], [3.123, 5.78, 12.492], [6.404, 6.179, 13.758], [7.891, 7.021, 17.158], [3.539, 7.479, 18.132], [1.9, 8.717, 18.749]]}, "structure_after_r2SCAN": {"cell_angstrom": [10.5, 10.5, 30.0], "elements": "O Si Si O O O Si O O O O Si O Si Si O Si Si O O O Si Si O O O O O O O O O Si O O O Si Si O O O Si O O O O Si O Si O Si O O O O Si O O Si Si O O Si Si O O Si O Si O O O Hf O O Hf O O Hf O O O Hf Hf Hf O O Hf O O Hf O O Hf O O O Hf O O O O O O Hf Hf O O O O O O O O O O O Hf Hf O O O O O O Hf Hf O O Hf O O Hf Hf Hf O O O O Hf O Hf Hf Hf O O O O La O O O Po O O O O Po O O Po O Po Po La Po O", "tags": "11011110011110101111101110110111100101000000001100000110011111001001000012212211222112212211122211111112211121121222122111212212221122222111122111111111111111111111111", "positions_angstrom": [[1.48, 2.559, 9.87], [1.545, 8.076, 9.623], [0.545, 3.571, 9.066], [0.055, 2.85, 12.075], [10.491, 4.615, 10.155], [8.006, 4.671, 13.071], [5.96, 9.355, 14.268], [4.433, 6.752, 5.479], [5.133, 9.379, 5.975], [8.173, 9.396, 10.559], [4.833, 5.467, 9.718], [9.95, 6.035, 10.672], [9.972, 0.929, 13.612], [8.955, 9.348, 7.116], [6.854, 8.933, 11.433], [5.259, 4.156, 5.535], [9.19, 5.687, 13.571], [0.711, 1.13, 14.771], [10.331, 1.178, 16.153], [5.65, 1.604, 10.572], [7.995, 2.077, 11.971], [8.358, 6.497, 8.369], [2.697, 10.284, 11.277], [6.775, 9.71, 12.879], [3.622, 5.599, 16.633], [4.256, 7.725, 7.916], [8.561, 6.342, 9.954], [10.096, 6.11, 12.265], [6.817, 6.023, 8.293], [3.389, 9.429, 12.412], [5.119, 7.948, 13.976], [6.753, 7.365, 11.659], [5.134, 0.272, 9.73], [9.848, 2.943, 8.092], [9.446, 10.3, 8.33], [1.604, 2.438, 14.59], [4.066, 5.213, 5.913], [1.552, 2.631, 11.509], [5.896, 3.523, 7.945], [5.955, 1.586, 6.02], [10.474, 4.151, 5.802], [6.244, 3.152, 6.399], [1.408, 8.662, 8.152], [2.59, 8.597, 5.912], [10.284, 9.016, 6.19], [8.441, 7.936, 7.689], [7.116, 2.318, 10.582], [9.948, 0.661, 10.902], [6.064, 0.06, 6.633], [7.864, 3.404, 6.213], [1.165, 8.214, 6.619], [2.559, 4.74, 5.465], [1.379, 4.453, 7.968], [5.68, 9.437, 10.43], [2.198, 1.203, 11.963], [1.242, 4.994, 6.417], [0.971, 6.608, 6.448], [2.709, 6.894, 9.686], [9.561, 1.584, 12.189], [8.874, 0.141, 9.804], [3.549, 0.247, 9.977], [6.939, 3.896, 10.19], [9.262, 3.897, 6.877], [3.867, 6.323, 8.706], [1.582, 9.291, 10.647], [5.434, 0.229, 8.133], [4.122, 8.143, 6.318], [0.293, 7.225, 10.047], [6.134, 4.733, 9.006], [9.126, 5.378, 7.519], [7.634, 10.082, 6.476], [3.843, 5.244, 7.512], [5.518, 10.096, 20.046], [5.526, 7.644, 22.283], [5.525, 10.368, 22.09], [1.977, 10.106, 19.93], [9.026, 7.644, 22.282], [7.278, 5.158, 24.045], [0.493, 2.328, 18.691], [9.234, 8.95, 17.882], [9.028, 10.367, 22.09], [0.275, 2.717, 24.095], [9.026, 3.865, 23.672], [7.092, 2.112, 18.615], [8.822, 10.195, 19.706], [3.775, 5.159, 24.045], [9.024, 2.394, 22.282], [1.875, 5.008, 20.022], [3.775, 7.967, 24.097], [7.276, 2.716, 24.1], [0.111, 7.587, 18.636], [0.553, 1.105, 20.421], [2.137, 7.068, 13.874], [9.027, 9.114, 23.673], [0.277, 7.966, 24.096], [0.277, 10.409, 24.047], [3.973, 2.705, 16.524], [8.971, 5.023, 20.05], [3.792, 5.861, 20.284], [9.07, 6.161, 18.469], [9.128, 1.675, 18.86], [7.177, 1.047, 20.432], [7.286, 6.241, 20.524], [0.275, 5.159, 24.045], [2.027, 3.864, 23.671], [5.188, 4.446, 16.708], [0.052, 9.122, 20.05], [2.003, 0.883, 18.275], [7.276, 10.407, 24.047], [1.715, 6.092, 18.292], [4.196, 5.142, 13.468], [9.028, 5.118, 22.087], [7.437, 3.785, 19.792], [2.027, 10.367, 22.09], [5.527, 5.118, 22.089], [5.527, 2.393, 22.284], [0.121, 3.839, 20.033], [5.527, 3.865, 23.672], [7.276, 6.529, 22.571], [4.699, 10.345, 14.575], [0.159, 3.804, 17.264], [10.507, 6.968, 16.522], [2.027, 2.393, 22.282], [10.057, 4.904, 14.666], [3.776, 2.717, 24.098], [3.776, 1.278, 22.573], [3.727, 1.98, 18.442], [7.277, 7.966, 24.099], [2.025, 5.118, 22.088], [2.026, 9.114, 23.672], [5.901, 5.947, 18.092], [2.413, 3.366, 19.084], [0.275, 6.528, 22.57], [5.527, 9.115, 23.673], [0.275, 1.278, 22.572], [2.026, 7.645, 22.28], [3.776, 10.408, 24.048], [7.19, 3.334, 16.941], [5.18, 3.491, 18.717], [3.071, 8.874, 14.392], [3.43, 8.425, 16.258], [7.275, 1.279, 22.573], [3.776, 6.529, 22.571], [5.743, 5.111, 19.921], [3.707, 1.051, 20.411], [5.822, 3.306, 14.621], [7.457, 1.061, 14.945], [6.892, 8.986, 15.543], [3.836, 2.052, 14.304], [6.417, 5.648, 15.518], [8.31, 6.942, 14.151], [7.179, 9.061, 19.755], [7.733, 3.046, 14.987], [0.284, 6.384, 20.441], [1.697, 10.324, 14.648], [5.414, 0.85, 18.446], [7.901, 1.415, 9.483], [1.041, 5.239, 16.171], [2.485, 3.809, 12.081], [3.89, 8.995, 19.823], [8.699, 10.235, 16.053], [7.638, 0.371, 17.57], [2.791, 5.874, 12.398], [6.336, 6.169, 13.452], [7.749, 7.025, 16.836], [3.508, 7.394, 17.974], [1.865, 8.607, 18.42]]}, "run_times": ["melt and quench of 2 cells with the learned potential PET-MAD, 64 runs (167 atoms): 2,121 to 5,614 s each on 4 vCPUs (AMD EPYC, Intel Xeon).", "r²SCAN relaxation, 128 runs (167 atoms): 525 to 2,650 s each on 16 vCPUs (AMD EPYC, Intel Xeon).", "HSE06 single point, 4 runs (167 atoms): 605 to 1,013 s each on 16 vCPUs (AMD EPYC)."]}